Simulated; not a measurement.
{"formula": "Tl3InU2Se6", "space_group": "C2/m", "property": "Bader charges", "method": {"name": "r²SCAN+rVV10, with Bader's analysis of the density", "program": "our DFT code", "known_error": "In our tests on over 100 crystals, our DFT code's and VASP's mean charges of an element differed by 0.01 e in the median, and by about 0.3 e at most, in perchlorates, where our DFT code's match a calculation with all the electrons."}, "notes": ["Sites are numbered by element in the order of the structure's list, and are given only where an element's atoms differ by 0.05 e or more.", "A Bader charge is not an oxidation state: in a salt it's usually smaller, and in an alloy it also counts how the atoms share the space.", "Our own script averages the atoms' charges, and gives any maximum of the density on a bond between two like atoms of a non-metal or metalloid to those atoms.", "Electrons between the atoms, as in an electride, count as an atom's unless the density has a maximum there.", "The values leave out spin–orbit coupling.", "The remaining notes are on the crystal's structure and ground state.", "A partly filled 5f shell has several states in r²SCAN, and a calculation can end in one that is up to 0.1 eV per atom above the lowest, with another gap and another ranking of the magnetic orders.", "The ground state's moments on uranium are the spins alone, without the orbital moments that spin–orbit coupling brings. The real moments on uranium, and their order, may be quite different, or they may vanish.", "r²SCAN puts the filled 5f levels of uranium too high and the empty ones too low, which can close a gap.", "r²SCAN+rVV10 can give a metal moments that are too large, or that the real one lacks, and can choose the wrong order."], "caution": "The crystal's structure or ground state is in some doubt; see the notes after the results.", "values": {"mean_charges_e": {"Tl": 0.54, "In": 1.07, "U": 1.84, "Se": -1.07}, "charges_of_unlike_sites_e": {"Se1": -1.07, "Se2": -1.15, "Se3": -0.97}, "mean_basin_volumes_Å3": {"Tl": 30.9, "In": 19.2, "U": 22.0, "Se": 32.1}}, "structure": {"cell": {"a": 19.61, "b": 4.112, "c": 9.156, "beta": 109.36}, "sites": [["Tl", "2a", 0, 0, 0], ["Tl", "4i", 0.3356, 0, 0.6618], ["In", "2c", 0, 0, 0.5], ["U", "4i", 0.3337, 0, 0.1652], ["Se", "4i", 0.1577, 0, 0.6077], ["Se", "4i", 0.1748, 0, 0.0641], ["Se", "4i", 0.4908, 0, 0.2786]], "relaxed_in": "r²SCAN+rVV10", "starting_structure": "a calculated one from the Alexandria database"}, "ground_state": {"method": "r²SCAN+rVV10", "program": "our DFT code", "energy_above_hull_meV_per_atom": 36, "magnetic_order": "antiferromagnetic", "kind_of_order_is_decided_in_this_method": false}, "notes_on_the_results": {"notes": ["The remaining notes are on the crystal's structure and ground state.", "The crystal's relaxation moved far from the starting structure.", "The magnetic order is undecided, since the lowest states are too close to rank with confidence."]}, "run_times": {"this_property": ["Our DFT code, r²SCAN+rVV10 single point with Bader charges, with its SCF unconverged (24 atoms, 140 k-points, spin-polarised): 17 min on 16 vCPUs (Intel Xeon).", "Our DFT code, r²SCAN+rVV10 single point with Bader charges (24 atoms, 140 k-points, spin-polarised): 24 min on 32 vCPUs (Intel Xeon).", "Together these used 18 vCPU-hours."]}}